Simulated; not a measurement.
{"formula": "ScFe6Sn4Ge2", "space_group": "P6/mmm", "property": "magnetic ground state among collinear orders", "method": {"name": "r²SCAN", "program": "dft", "known_error": "On metals of V to Ni other than oxides and halides in our tests, it told rightly whether a magnet has a net moment or is an antiferromagnet in 82 of 96, made strong magnets' net moments 14% too large on average, and gave moments to 13 of 22 that have no magnetic order. Its competing phases and elements may have used any of our builds. Put on one zero, their energies agreed within 0.13 meV per atom in nine of ten, but about one magnetic run in fifty ended in another state."}, "notes": ["The moments are spins alone, and a site's is that within a sphere whose radius is about 0.4 of its atom's shortest bond.", "A label such as Sn2 counts that element's sites, in the structure's order.", "The values with spin–orbit coupling rest on a further run, with no atom moved and the spins started along c. All the others leave it out.", "r²SCAN puts the magnetic metals Cr, Fe and Co too low in energy beside many of their compounds, so one that has been made can seem unstable, most of all where that element is among its competing phases. r²SCAN puts grey tin, the reference for Sn, about 0.1 eV per atom too far below white tin, the metal (against the real difference in Mehl et al., arXiv:2010.07168). So a metal's formation energy can be about 0.1 eV too high for each Sn atom, as our fit to measured intermetallics also finds, with a wide scatter. That changes its energy above the hull only where elemental Sn is a competing phase.", "Plain r²SCAN's moments in the antiferromagnetic metals that we tested were about right where the measured ones are large, but 1 to 2 μB too high where those are about 2 μB or less. Plain r²SCAN also gives moments, small or large, to many metals that have no magnetic order."], "caution": "Some of these results are doubtful; see the notes after them.", "values": {"magnetic_order": "antiferromagnetic", "kind_of_order_is_decided_in_this_method": true, "net_moment_μB_per_formula_unit": 0.0, "site_moments_μB": {"Fe": [2.62, -2.62], "Sn2": [0.04, -0.04]}, "with_spin_orbit": {"sizes_of_spin_moments_μB": {"Fe": 2.62}}, "without_it_on_the_same_k_points": {"sizes_of_spin_moments_μB": {"Fe": 2.62}}, "list_of_orders": [{"order": "the ground state's order (spins opposed in none of the Fe–Fe pairs at 2.63 Å, all at 4.03 Å and all at 4.65 Å)", "energy_meV_per_magnetic_atom": -21}, {"order": "spins opposed in none of the Fe–Fe pairs at 2.63 Å, all at 4.03 Å and none at 4.65 Å", "energy_meV_per_magnetic_atom": -16.7}, {"order": "parallel spins", "energy_meV_per_magnetic_atom": 0}, {"order": "spins opposed in none of the Fe–Fe pairs at 2.63 Å, none at 4.03 Å and all at 4.65 Å", "energy_meV_per_magnetic_atom": 0.5}]}, "structure": {"cell": {"a": 5.255, "c": 8.634}, "sites": [["Sc", "1a", 0, 0, 0], ["Fe", "6i", 0.5, 0, 0.2311], ["Sn", "2d", "1/3", "2/3", 0.5], ["Sn", "2e", 0, 0, 0.3307], ["Ge", "2c", "1/3", "2/3", 0]], "relaxed_in": "r²SCAN", "starting_structure": "a calculated one, made by putting other elements into a structure from the Materials Project or the Crystallography Open Database and relaxing it with the learned potential PET-OMat"}, "ground_state": {"method": "r²SCAN", "program": "dft", "energy_above_hull_meV_per_atom": 39}, "notes_on_the_results": {"notes": ["By their coarse meshes of k-points, the list's energies can be several meV off.", "Spins are parallel out to 2.63 Å, and opposed in all of the Fe–Fe pairs at 3.99 Å and in none at 4.55 Å. The spins form alternating (001) layers, 4.0 to 4.6 Å apart.", "This is the lowest state found from 14 collinear starts. The list's distances and energies, per Fe, are from rougher runs with fewer k-points, on the structure relaxed from parallel spins. With the two compared states relaxed and with the full k-points, this state lies 19.9 meV per Fe below parallel spins. The list leaves out further states, from +116 up."]}}